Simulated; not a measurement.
{"formula": "ZrP2O7", "space_group": "Pa-3", "property": "Seebeck coefficient against doping and temperature", "of": {"carriers": "electrons"}, "method": {"name": "Boltzmann equation at a constant relaxation time, on r²SCAN's bands with spin–orbit coupling", "program": "The DFT code and BoltzTraP2 26.3.1", "known_error": "In our only tests with gaps over 1 eV in r²SCAN, on three oxides and TiCoSb, whose gaps reach 2.2 eV, it fell short of all 14 measured coefficients, typically by a third. Our checks add no k-points between the lines that a note describes, so a value can occasionally be off by several times what they show, above all where many bands cross near an edge, as in a supercell."}, "notes": ["Each mass is that of one parabolic band with as many electrons and the same conductivity or Seebeck coefficient.", "While one sign of carrier conducts, the coefficient depends on how the relaxation time changes with energy, and not on its length. The second set of values has scattering in proportion to the density of states, which in doped crystals missed measurements by more, nearly always falling short, and sometimes had the wrong sign.", "The highest power factor is sought among the dopings of 10¹⁷ to 10²¹ per cm³ that give the coefficient the carriers' own sign, and leave the Fermi level within 0.5 eV of the gap.", "Doping only moves the Fermi level in the static crystal's bands, which is crude at 10²¹ per cm³. Phonon drag and polarons are left out, and whether the crystal can be so doped or so heated isn't calculated.", "The remaining notes are on the crystal's structure and ground state.", "A real form can lie above another if it is made at high pressure or temperature. DFT can also misrank two forms, as r²SCAN puts rutile above anatase, and hcp Co above bcc.", "The gap in r²SCAN is typically 20 to 30% too narrow, by our tests."], "values": {"net_doping_per_cm3": [1e+18, 1e+19, 1e+20, 1e+21], "seebeck_coefficient_microvolt_per_K": {"300 K": [-608, -410, -220, -72], "600 K": [-697, -499, -302, -120], "900 K": [-744, -546, -348, -156]}, "seebeck_coefficient_with_scattering_by_density_of_states_microvolt_per_K": {"300 K": [-539, -343, -161, -21], "600 K": [-634, -436, -241, -61], "900 K": [-689, -490, -293, -101]}, "conductivity_over_relaxation_time_1e18_per_ohm_m_s": {"300 K": [0.021, 0.21, 2.0, 16], "600 K": [0.016, 0.16, 1.5, 12], "900 K": [0.011, 0.1, 1.0, 8.4]}, "fermi_level_above_the_conduction_band_bottom_eV": {"300 K": [-0.11, -0.05, 0.01, 0.13], "600 K": [-0.3, -0.18, -0.05, 0.09], "900 K": [-0.51, -0.33, -0.15, 0.04]}, "conductivity_mass_in_electron_masses": {"300 K": [1.3, 1.3, 1.4, 1.8], "600 K": [1.8, 1.8, 1.9, 2.4], "900 K": [2.7, 2.7, 2.7, 3.4]}, "seebeck_mass_in_electron_masses": {"300 K": [2.4, 2.4, 2.5, 2.5], "600 K": [2.4, 2.4, 2.4, 2.2], "900 K": [2.3, 2.3, 2.3, 2.2]}, "highest_power_factor_over_relaxation_time_1e10_W_per_m_K2_s": {"300 K": 11, "600 K": 20, "900 K": 22}, "doping_at_that_power_factor_per_cm3": {"300 K": 3e+20, "600 K": 5e+20, "900 K": 7e+20}, "seebeck_coefficient_at_that_power_factor_microvolt_per_K": {"300 K": -147, "600 K": -178, "900 K": -191}, "gap_of_these_bands_eV": 5.3}, "structure": {"cell": {"a": 8.469}, "sites": [["Zr", "4a", 0, 0, 0], ["P", "8c", 0.3928, 0.3928, 0.3928], ["O", "4b", 0.5, 0.5, 0.5], ["O", "24d", 0.0572, 0.7241, 0.4217]], "relaxed_in": "r²SCAN", "starting_structure": "a calculated one from the Materials Project"}, "ground_state": {"method": "r²SCAN", "program": "dft", "energy_above_hull_meV_per_atom": 18, "magnetic_order": "none"}, "notes_on_the_results": {"notes": ["The bands have a gap of 5.30 eV, against a gap of 5.31 eV without spin–orbit coupling.", "Within 0.3 eV of their bottom, the conduction bands have minima at Γ (one valley, shared by 3 bands) and at R (one valley, shared by 3 bands, 0.27 eV higher). Valleys with a barrier of under 15 meV between them count as one. Where two bands cross, the interpolation can make the crossing look like a valley.", "The sums count the calculated bands' states within 1.2 eV of the band edges, with BoltzTraP2's limit on the Fermi function's argument (fd._FD_XMAX) set to 60. For the second set, our script finds the mean squared velocity at each energy in bins of 0.005 meV, on up to eight randomly shifted k-meshes.", "BoltzTraP2 interpolated the bands from 126 k-points that symmetry leaves distinct, and misses further points near the edges by about 1 meV. The crystal's lattice planes lie up to 8.5 Å apart, so each k-point near a band edge was put on a line of 20 across the zone, at right angles to those planes. As a check, the sums were repeated with lines of half as many, with other random shifts. That changes the given tables of Seebeck coefficients and conductivities by 1% or less, with a coefficient's size taken as at least 86 μV/K and at most 500.", "The remaining notes are on the crystal's structure and ground state.", "The crystal lies 18 meV per atom above another structure of this formula, one built by analogy with a form of HfP₂O₇, in space group P2_1/c."]}, "run_times": {"this_property": ["r²SCAN+SOC single point with band energies, 2 runs (40 atoms, 3×3×3 k-mesh): 22 s (bands at 11 k-points) and 72 s (bands at 42 k-points) on 16 vCPUs.", "r²SCAN+SOC single point with band energies (40 atoms, 3×3×3 k-mesh, bands at 111 k-points): 2.9 min on 16 vCPUs (Intel Xeon).", "BoltzTraP2, band interpolation and Boltzmann transport, 2 runs (40 atoms, 33 bands): 20 s (56 irreducible k-points) and 21 s (126 irreducible k-points) on 4 vCPUs (AMD EPYC).", "BoltzTraP2, band interpolation and search for valleys (40 atoms, 33 bands, 21 irreducible k-points): 3 s on 4 vCPUs (AMD EPYC).", "Together these used 74 vCPU-minutes."]}}